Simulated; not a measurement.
{"formula": "K2SrI2Cl2", "space_group": "I4/mmm", "property": "band gap", "method": {"name": "HSE06, without phonons or spin–orbit coupling, but for the values that name the coupling", "program": "dft"}, "notes": ["The change that spin–orbit coupling makes to the gap is from HSE06 made self-consistent with it."], "structure": {"cell": {"a": 5.525, "c": 18.144}, "sites": [["K", "4e", 0, 0, 0.3672], ["Sr", "2a", 0, 0, 0], ["I", "4e", 0, 0, 0.1768], ["Cl", "4c", 0, 0.5, 0]], "relaxed_in": "r²SCAN+rVV10", "starting_structure": "a calculated one from the Alexandria database"}, "values": {"band_gap_eV": 4.76, "gap_type": "direct", "valence_top_at": "Γ", "conduction_bottom_at": "Γ", "least_direct_gap_eV": 4.76, "band_gap_with_spin_orbit_eV": 4.43, "least_direct_gap_with_spin_orbit_eV": 4.43}, "ground_state": {"method": "r²SCAN+rVV10", "program": "dft", "energy_above_hull_meV_per_atom": 95, "band_gap_eV": 4.31, "band_gap_with_spin_orbit_eV": 4.01, "magnetic_order": "none"}, "notes_on_the_results": {"on_the_method": {"known_error": "In our tests on ten ionic halides to which it gave 4 to 6 eV, HSE06 was 1.1 to 2.6 eV narrower than the measured band gap."}}, "run_times": {"this_property": ["HSE06 single point with band energies (7 atoms, 25 k-points, bands at 5 k-points): 17 s on 16 vCPUs (Intel Xeon).", "HSE06 single point (7 atoms, 3×3×3 k-mesh): 6 s on 16 vCPUs (Intel Xeon).", "HSE06+SOC single point (7 atoms, 3×3×3 k-mesh): 29 s on 16 vCPUs (Intel Xeon).", "Together these used 14 vCPU-minutes."]}}